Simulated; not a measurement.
{"formula": "CdTe", "space_group": "F-43m", "property": "the optical frequencies, with the atoms that move in each", "method": {"name": "lattice dynamics at Γ, starting from the crystal as relaxed in BLYP", "program": "our DFT code", "run_in": "BLYP", "as_run": ["Our DFT code calculated the vibrations at Γ by perturbation theory in BLYP, for the relaxed crystal."], "in_general": "The harmonic frequencies at the zone centre of the primitive cell are calculated in the ground state's own method and magnetic order, for a metal or an insulator. They leave out the longitudinal shift, anharmonicity and the rest of the zone, so they can't show that a crystal is stable. Against 15 or more crystals' measurements, r²SCAN's and HSE06's highest frequency was typically 2 or 3% off, more if soft. Our DFT code gives the force constants, or VASP the forces on displaced atoms, from which our own scripts take them. The scripts impose the crystal's symmetry and the acoustic sum rule, and find the modes."}, "notes": ["Our DFT code calculated the vibrations at Γ by perturbation theory in BLYP, for the relaxed crystal."], "values": {"lowest_optical_vibration_at_Γ_in_cm⁻¹": 118, "highest_vibration_at_Γ_without_the_longitudinal_shift_in_cm⁻¹": 118}, "structure": {"cell": {"a": 6.763}, "sites": [["Cd", "4a", 0, 0, 0], ["Te", "4c", 0.25, 0.25, 0.25]], "relaxed_in": "BLYP", "starting_structure": "a measured one from the Crystallography Open Database"}, "notes_on_the_results": {"notes": ["Optical vibrations at Γ in cm⁻¹: 118 (×3). Its kinetic energy is 53% Cd and 47% Te. In a polar crystal these are the transverse frequencies.", "Each element's frequency in cm⁻¹, if one of its atoms moved in every primitive cell, all in step, with the other atoms held, as a root mean square over sites and directions: Cd 86 and Te 81. The root mean square of all the frequencies at Γ, with the three acoustic ones as zero, is 84 cm⁻¹."]}, "run_times": {"this_calculation": ["Our DFT code, BLYP DFPT Γ-point phonons with their ground state (2 atoms, 8×8×8 k-mesh): 7 s on 4 vCPUs (Intel Xeon)."]}}